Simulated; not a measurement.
{"formula": "La2PdIn3", "space_group": "Pmm2", "property": "relaxed structure and formation energy", "method": {"name": "r²SCAN", "program": "dft", "known_error": "On alloys and other crystals with few anions or none in our tests, it missed measured formation enthalpies by 0.05 eV per atom and volumes by 1.5% on average. Its competing phases and elements may have used any of our builds. Put on one zero, their energies agreed within 0.13 meV per atom in nine of ten, but about one magnetic run in fifty ended in another state."}, "notes": ["A learned potential took the relaxation's first steps, and DFT finished it. No distortion of lower symmetry was looked for, except any that an order of spins or orbitals brings, so the crystal may be unstable against one.", "The hull is built from a list of measured and predicted phases of these elements, in the same method. Most of those were relaxed by a learned potential and then loosely by DFT, which in a few left the potential's cell as it was.", "In our tests the cohesive energies of 22 transition metals missed by 0.4 eV per atom on average, and a compound carries its elements' errors in proportion.", "The states at the Fermi level are averaged over about 0.1 eV.", "A label such as La1 counts that element's sites, in the structure's order.", "The formation energy is relative to double hcp La, fcc Pd (ferromagnetic in r²SCAN, unlike the real metal; the moments lower that metal by about 10 meV per Pd atom) and tetragonal In.", "Our list of phases has no other structure of this formula, so none was compared."], "structure": {"cell": {"a": 3.931, "b": 4.866, "c": 8.479}, "sites": [["La", "1a", 0, 0, 0], ["La", "1b", 0, 0.5, 0.4556], ["Pd", "1c", 0.5, 0, 0.3034], ["In", "1c", 0.5, 0, 0.6284], ["In", "1d", 0.5, 0.5, 0.1467], ["In", "1d", 0.5, 0.5, 0.8079]], "relaxed_in": "r²SCAN", "before_relaxation": {"source": "a calculated one from the Alexandria database", "space_group": "Pmm2", "cell": {"a": 3.845, "b": 4.926, "c": 8.559}, "sites": [["La", "1a", 0, 0, 0], ["La", "1b", 0, 0.5, 0.4562], ["Pd", "1c", 0.5, 0, 0.3031], ["In", "1c", 0.5, 0, 0.6283], ["In", "1d", 0.5, 0.5, 0.147], ["In", "1d", 0.5, 0.5, 0.8072]]}}, "values": {"formation_energy_eV_per_atom": -0.741, "energy_above_hull_meV_per_atom": 41, "cohesive_energy_eV_per_atom": 3.93, "band_gap_eV": 0.0, "states_at_fermi_level_per_eV_per_atom": 0.56, "unenhanced_sommerfeld_coefficient_mJ_per_K2_per_mol_of_atoms": 1.32, "density_g_per_cm3": 7.46, "volume_Å3_per_atom": 27.03, "magnetic_order": "none", "dimensions_of_bonding": 3, "is_polar": true, "nearest_neighbours_Å": {"Pd–In": 2.76, "In–In": 2.87, "La–Pd": 3.24, "La–In": 3.27}, "neighbours": {"La1": "2 Pd at 3.24 Å, 10 In (4 at 3.37, 4 at 3.53 and 2 at 3.71 Å) and 2 La at 3.93 Å", "La2": "8 In (2 at 3.27, 4 at 3.45 and 2 at 3.58 Å), 4 Pd at 3.38 Å and 2 La at 3.93 Å", "Pd": "3 In (1 at 2.76 and 2 at 2.77 Å) and 6 La (2 at 3.24 and 4 at 3.38 Å)", "In1": "1 Pd at 2.76 Å, 2 In at 2.87 Å and 6 La (4 at 3.45 and 2 at 3.71 Å)", "In2": "2 Pd at 2.77 Å, 1 In at 2.87 Å and 6 La (2 at 3.27 and 4 at 3.37 Å)", "In3": "3 In at 2.87 Å and 6 La (4 at 3.53 and 2 at 3.58 Å)"}, "shortest_distances_of_other_pairs_Å": {"Pd–Pd": 3.93}, "lowest_mixture_of_other_formulas": [{"formula": "La3PdIn5", "space_group": "P-62m", "share_of_atoms": 0.75, "formation_energy_eV_per_atom": -0.748, "structure_is_by_analogy": true}, {"formula": "LaPdIn", "space_group": "P-62m", "share_of_atoms": 0.25, "formation_energy_eV_per_atom": -0.886, "structure_is_from": "OQMD"}], "energy_above_that_mixture_meV_per_atom": 41}, "notes_on_the_results": {"notes": ["No lower state came from starting with parallel or opposed spins."]}, "run_times": {"relaxation_and_ground_state": ["The learned potential PET-MAD, first guess at the structure, which DFT may not use (6 atoms): 11 s on 4 vCPUs (AMD EPYC).", "r²SCAN single point, 10 runs: from 10 s (6 atoms, 210 k-points, light settings) to 66 s (12 atoms, 108 k-points, spin-polarised, light settings) on 4 vCPUs (AMD EPYC), summing to 4.4 min.", "r²SCAN single point, 2 runs (12 atoms, 108 k-points, spin-polarised, light settings): 17 to 18 s each on 16 vCPUs (AMD EPYC).", "r²SCAN relaxation (6 atoms, 252 k-points, 5 steps): 30 s on 4 vCPUs (AMD EPYC).", "r²SCAN single point with band energies (6 atoms, 280 k-points, bands at 244 k-points): 14 s on 16 vCPUs (AMD EPYC).", "Together these used 33 vCPU-minutes."]}}